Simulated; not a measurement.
{"step": "CHCHCHCH* → CHCHCH* + CH*", "face": "Ni₂Al₃(10-11)", "about": "Part of a network of reactions for the thermal atomic layer deposition of Ni2Al3 on itself. The slab was cut from the crystal at rev-vdW-DF2's lattice (a = 4.023, c = 4.895 Å), and is 8.5 Å thick, with its lowest 56% of atoms held and Al outermost. In rev-vdW-DF2 it had the lowest surface energy of 27 endings of 9 low-index faces that aren't polar, each in its smallest cell, at chemical potentials midway between those of the film's equilibria with its two neighbouring solids. In rev-vdW-DF2's tests of this slab with Cl, CO and an adatom, a finer k-mesh than the energies' moved an energy of adsorption by up to 0.01 eV (0.9%), a wider cell (where the site was the same) by 0.01 eV (0.9%), and more held layers by 0.04 eV (2.9%), where the percentages are of those energies' mean size.", "method": "Plane-wave PAW DFT in our DFT code. rev-vdW-DF2 made the structures and vibrations, from starts that learned potentials proposed, and r²SCAN+rVV10, optB88-vdW and RPBE are single points on those structures. optB88-vdW is close kin to rev-vdW-DF2, so their agreement shows little, and RPBE has no dispersion, so it binds large fragments too weakly. A star marks what is adsorbed. Each fragment is alone in its cell on a clean face, where a film that grows is crowded and rough. Energies are electronic, with no zero-point energy unless they say so. The slab is Al60Ni30, with its lowest 50 atoms held, in a cell of 1.21 nm² by 25 Å, with a dipole correction. Its k-mesh is 2×2 shifted for structures and 3×3 for energies, which are extrapolated from a Gaussian smearing of 0.2 eV. Each energy had a search for lower electronic states. rev-vdW-DF2's also tested for a magnet, and the other methods have spin only where it found one. Wavenumbers are with the slab held still, so by the reduced mass the stretch of a bond to one of its atoms is too low, by up to about half where that atom is much the lighter. Reactants and products are each at their lowest found, and apart, from runs that aren't among those timed here. Atoms count as bonded within 1.22 times the sum of their covalent radii plus 0.1 Å, and hollows of different stacking aren't told apart.", "search": "The learned potential PET-MAD began 18 scans and 40 guesses with the bonds half made, and refined the lowest, which it also tried at 24 other places. Another learned potential climbed from 32 copies of the lowest tops. DFT tried 3 of the lowest paths, and a lower one may exist. Moves between sites and conformers are taken to be faster than the step. One calculator jumped between all these structures, which is the likely cause of any warning on its trajectory's energy.", "known_errors": ["Against 15 barriers of small molecules on Ru, Rh, Ir and NiAl, derived from measurements (three are those of functionals that match molecular beams, one of them RPBE), the mean absolute error was 0.41 eV (46% of the mean size) in rev-vdW-DF2, 0.50 (55%) in r²SCAN+rVV10, 0.35 (39%) in optB88-vdW and 0.16 (18%) in RPBE. On average rev-vdW-DF2 put the 7 from the gas 0.56 eV (77%) too low, the 5 splittings on the surface 0.29 eV (31%) too low and the 3 recombinations 0.28 eV (22%) too high. In rev-vdW-DF2, 29 differences between them of over 0.2 eV (0.87 on average) were 58% off, and 86% had the right sign. So rev-vdW-DF2 missed our pass mark (0.2 eV and 25%, with differences under 50% off and 85% right in sign). RPBE met it. Trends between faces are barely tested. No measured case had a halogen, a precursor or a large ligand, or was on Mo or a silicide.", "A random 162 steps were searched again on PET-MAD alone, about three times as hard and from another seed. In rev-vdW-DF2 its top was over 0.1 eV lower (about 14% of a typical barrier) in 24, and that much higher in 11. Only 10 of the lower ones were converged saddles that lead to the products, and those were at most 0.5 eV lower.", "As a test of the program alone, VASP made r²SCAN+rVV10 single points on the same structures for 1099 steps of smaller fragments without spin. Its barriers differed from our DFT code's by a mean 0.004 eV (0.6% of their mean size), and by at most 0.03."], "outcome": "The top is a saddle that was converged on DFT's forces, with a negative curvature along its mode. DFT relaxations from its two sides gave the structures before and after it. Those could stop at 0.05 eV/Å, so either may be a shelf and no true minimum.", "top_above_the_reactants_eV": {"rev-vdW-DF2": 0.9, "r²SCAN+rVV10": 0.87, "optB88-vdW": 0.91, "RPBE": 0.98, "range": "0.11 eV, 12% of their mean size (0.04 eV without RPBE)"}, "reaction_energy_eV": {"rev-vdW-DF2": -1.38, "r²SCAN+rVV10": -1.69, "optB88-vdW": -1.41, "RPBE": -1.26, "range": "0.43 eV, 30% of their mean size (0.31 eV without RPBE)", "signs": "agree"}, "rates": {"about": "By transition-state theory, at kT/h over the highest in free energy of the top and the two sides, with no tunnelling, diffusion or count of equivalent paths. Where two fragments meet, a constant is per site, and is to be multiplied by both coverages. The adsorbate's atoms vibrate harmonically on a rigid slab, with imaginary modes and those under 50 cm⁻¹ raised to that, which understates the entropy of what is loosely bound.", "°C": [200, 300, 400], "forward": {"rev-vdW-DF2_zero_point_change_to_the_top_eV": -0.12, "rev-vdW-DF2_prefactor_over_the_top_at_300_°C_per_s": "8.7e+12", "log10_rate_constant_per_s": {"rev-vdW-DF2": [4.6, 6.1, 7.2], "r²SCAN+rVV10": [4.9, 6.3, 7.4], "optB88-vdW": [4.4, 6.0, 7.1], "RPBE": [3.7, 5.4, 6.6], "range": [1.2, 0.9, 0.8], "range_without_RPBE": [0.5, 0.3, 0.3]}}, "backward": {"rev-vdW-DF2_zero_point_change_to_the_top_eV": -0.05, "rev-vdW-DF2_prefactor_over_the_top_at_300_°C_per_s": "9.8e+12", "log10_rate_constant_per_s": {"rev-vdW-DF2": [-10.8, -6.6, -3.7], "r²SCAN+rVV10": [-13.9, -9.2, -5.8], "optB88-vdW": [-11.3, -7.0, -4.0], "RPBE": [-10.4, -6.3, -3.4], "range": [3.5, 2.9, 2.4], "range_without_RPBE": [3.1, 2.6, 2.1]}}}, "in_rev-vdW-DF2": {"apart": {"CHCHCHCH*": "C to 2 Al (×2)", "CH*": "C to 4 Al", "CHCHCH*": "C to 2 Al (×2)"}, "along_the_path": {"before": {"eV_against_the_top_on_the_structures_mesh": -0.66, "parting_C5–C7_Å": 1.55, "bonded": "C to 2 Al; C to 1 Al; C to 3 Al"}, "top": {"eV_against_the_top_on_the_structures_mesh": 0.0, "parting_C5–C7_Å": 2.07, "bonded": "C to 2 Al; C to 1 Al; C to 4 Al"}, "after": {"eV_against_the_top_on_the_structures_mesh": -2.1, "parting_C5–C7_Å": 3.31, "bonded": "C to 2 Al (×2); C to 4 Al"}}, "at_the_top": {"bonds_to_the_slab_Å": {"C1–Al(s)": [2.06, 2.09], "C5–Al(s)": [2.02], "C7–Al(s)": [2.03, 2.17, 2.19, 2.22]}, "own_bonds_Å": {"C1–H2": 1.1, "C1–C3": 1.43, "C3–H4": 1.1, "C3–C5": 1.4, "C5–H6": 1.1, "C7–H8": 1.1}, "bader_charge_e": -3.46, "bader_charges_e": {"C1": -1.11, "H2": 0.0, "C3": -0.04, "H4": 0.02, "C5": -0.57, "H6": 0.02, "C7": -1.83, "H8": 0.05}, "work_function_eV": {"clean": 3.87, "with_it": 3.77}, "largest_move_of_a_slab_atom_Å": 0.55, "wavenumbers_cm-1": "493i 169 192 294 311 368 399 424 498 630 672 713 742 850 905 1002 1053 1174 1226 1365 2949 2954 2975 3010", "structure_Å": "C1 0.00 0.00 1.82; H2 -0.07 -0.89 2.46; C3 0.06 1.23 2.54; H4 -0.25 1.25 3.60; C5 0.57 2.42 2.01; H6 0.80 3.23 2.71; C7 2.31 1.98 0.99; H8 2.72 1.85 2.01; Al(s) -1.36 -0.37 0.27; Al(s) 1.29 0.21 0.23; Al(s) 0.56 2.91 0.05; Al(s) 3.93 0.88 -0.06; Al(s) 3.21 3.50 0.00"}}, "run_times": ["a search for a fragment's poses with the learned potential PET-MAD (98 atoms): 485 s on 16 vCPUs (Intel Xeon).", "a search for a step's saddles with the learned potential PET-MAD (98 atoms): 1,156 s on 16 vCPUs (Intel Xeon).", "rev-vdW-DF2 search for a saddle and its ends in our DFT code, with the learned potential PET-MAD choosing the steps, 2 runs (98 atoms): 326 to 1,028 s each on 16 vCPUs (AMD EPYC, Intel Xeon).", "rev-vdW-DF2 relaxation of a slab in our DFT code (90 atoms): 31 s on 16 vCPUs (AMD EPYC).", "rev-vdW-DF2 single point on a slab in our DFT code, with a search for lower electronic states, 3 runs (90 to 98 atoms): 43 to 1,026 s each on 16 vCPUs (Intel Xeon).", "r²SCAN+rVV10 single point on a slab in our DFT code, with a search for lower electronic states, 2 runs (90 to 98 atoms): 135 to 156 s each on 16 vCPUs (AMD EPYC).", "optB88-vdW single point on a slab in our DFT code, with a search for lower electronic states, 2 runs (90 to 98 atoms): 32 to 65 s each on 16 vCPUs (AMD EPYC).", "RPBE single point on a slab in our DFT code, with a search for lower electronic states, 2 runs (90 to 98 atoms): 38 to 42 s each on 16 vCPUs (AMD EPYC).", "searches for saddles and their ends with a learned potential, and not DFT (98 atoms): 13 s on one shared H100.", "rev-vdW-DF2 force constants of an adsorbate by finite differences in our DFT code, 2 runs (98 atoms): 332 to 1,038 s each on 16 vCPUs (AMD EPYC, Intel Xeon)."]}